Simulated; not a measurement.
{"formula": "Ba7Sn(BO3)6", "space_group": "R-3", "property": "phonon spectrum", "method": {"name": "harmonic phonons by finite displacements in r²SCAN", "program": "The DFT code for the forces and phonopy 4.13 for the interpolation, with our own scripts for the force constants and sums", "known_error": "In our tests of r²SCAN on insulators without moments, the highest optical frequency at Γ, without any longitudinal shift, was typically 1.3% from the measured one (91 crystals) and the entropy at 298 K 1.2% (62), with nine in ten within about 6 and 4%, but one soft polar mode was 30% too low."}, "notes": ["The force constants are from frozen waves at 4 distinct wavevectors, on a superlattice that is at least 16 Å across.", "The LO–TO splitting is from Born charges and ε∞ found by perturbation theory with r²SCAN.", "The optical frequencies at Γ are without the shift of the longitudinal modes.", "The sums over the modes are given whether or not the crystal survives to each temperature, and leave out anharmonicity and thermal expansion.", "An instability between the calculated wavevectors could be missed, as could a weak one to a uniform strain.", "The Debye temperature is that of a Debye spectrum with the same mean frequency, and can lie far from the usual one, which rests on the sound waves.", "The dispersion's lines are in the reciprocal axes of the conventional cell, and run from Γ up to the wave that doubles the primitive cell. A point with * is interpolated, which is least sure for the lowest branches, and can make a real mode imaginary. At ζ = 0 the longitudinal modes have their shift for that direction. Only the lowest and the highest modes are listed, and … stands for the rest.", "Wavevectors q are in the reciprocal axes of the conventional cell. After ≡ comes the shortest equivalent one.", "The values leave out spin–orbit coupling.", "The remaining notes are on the crystal's structure and ground state.", "The gap in r²SCAN is typically 20 to 30% too narrow, by our tests."], "values": {"has_imaginary_modes": false, "highest_frequency_cm-1": 1345, "optical_frequencies_at_gamma_cm-1": [60, 60, 64, 64, 73, 73, 80, 80, 80, 88, 100, 100, 100, 111, 111, 117, 129, 130, 130, 145, 146, 146, 153, 153, 162, 162, 175, 180, 185, 187, 187, 195, 195, 200, 221, 221, 223, 223, 239, 247, 247, 251, 254, 254, 255, 262, 262, 271, 290, 290, 293, 293, 322, 331, 333, 333, 337, 564, 567, 567, 568, 568, 570, 605, 607, 607, 611, 619, 619, 739, 739, 744, 751, 751, 757, 908, 909, 909, 920, 920, 931, 1131, 1131, 1144, 1176, 1176, 1232, 1296, 1296, 1305, 1305, 1305, 1316], "highest_longitudinal_frequency_at_gamma_cm-1": 1345, "frequencies_at_zone_boundary_cm-1": {"q = (1/2, 0, 1/2)": [45, 47, 50, 54, 60, 64, 64, 68, 76, 79, 82, 83, 86, 95, 96, 107, 111, 114, 115, 119, 123, 134, 135, 143, 146, 158, 158, 160, 168, 171, 176, 178, 189, 194, 196, 201, 204, 218, 218, 220, 226, 243, 246, 251, 252, 256, 259, 262, 262, 271, 287, 295, 297, 302, 306, 316, 332, 335, 343, 346, 564, 566, 567, 570, 571, 571, 603, 607, 607, 615, 617, 620, 739, 741, 747, 752, 754, 755, 908, 909, 911, 921, 922, 931, 1133, 1155, 1156, 1169, 1178, 1246, 1290, 1302, 1306, 1309, 1317, 1332], "q = (0, 1/2, 1) ≡ (1/2, 1/2, 0)": [47, 49, 52, 56, 57, 63, 68, 70, 77, 78, 80, 84, 85, 96, 98, 99, 106, 109, 112, 119, 127, 137, 140, 141, 146, 149, 153, 165, 171, 172, 178, 184, 185, 192, 195, 203, 206, 216, 218, 222, 240, 243, 248, 251, 255, 256, 256, 260, 268, 271, 276, 282, 290, 293, 314, 325, 327, 334, 340, 357, 565, 565, 570, 570, 572, 573, 603, 606, 610, 613, 618, 620, 739, 742, 746, 754, 755, 756, 907, 909, 909, 921, 923, 930, 1136, 1142, 1148, 1160, 1170, 1257, 1291, 1291, 1295, 1312, 1334, 1339], "q = (0, 0, 3/2) ≡ (0, 1, 1/2)": [48, 48, 49, 49, 61, 63, 71, 71, 73, 76, 77, 77, 90, 90, 100, 100, 102, 111, 111, 114, 136, 136, 138, 147, 147, 152, 154, 158, 158, 164, 184, 184, 190, 190, 199, 206, 207, 220, 220, 221, 221, 244, 245, 247, 249, 249, 268, 268, 273, 273, 279, 279, 300, 301, 301, 313, 336, 336, 337, 349, 567, 567, 570, 572, 572, 573, 602, 602, 611, 611, 615, 622, 740, 740, 745, 755, 755, 757, 907, 907, 910, 923, 923, 931, 1142, 1142, 1151, 1164, 1164, 1254, 1284, 1295, 1295, 1310, 1337, 1337]}, "dispersion_cm-1": {"(ζ, 0, 0)": {"ζ = 0": [0, 0, 0, 60, 63, 64, 64, 73, 73, 80, 80, 81, 88, 100, 100, 100, 111, 117, 119, "…", 1232, 1296, 1305, 1305, 1305, 1316, 1345], "ζ = 3/4*": [47, 50, 52, 58, 63, 66, 69, 70, 72, 74, 77, 83, 88, 91, 96, "…", 1293, 1295, 1314, 1332, 1339], "ζ = 3/2": [47, 49, 52, 56, 57, 63, 68, 70, 77, 78, 80, 84, 85, 96, 98, "…", 1291, 1295, 1312, 1334, 1339]}, "(ζ, ζ, 0)": {"ζ = 0": [0, 0, 0, 60, 63, 64, 64, 73, 73, 80, 80, 81, 88, 100, 100, 100, 111, 117, 119, "…", 1232, 1296, 1305, 1305, 1305, 1316, 1345], "ζ = 1/3*": [36, 40, 53, 57, 66, 66, 68, 70, 73, 76, 81, 83, 84, 89, 97, "…", 1294, 1298, 1311, 1330, 1341], "ζ = 1/2": [47, 49, 52, 56, 57, 63, 68, 70, 77, 78, 80, 84, 85, 96, 98, "…", 1291, 1295, 1312, 1334, 1339]}, "(0, 0, ζ)": {"ζ = 0": [0, 0, 0, 60, 60, 64, 66, 73, 73, 80, 80, 80, 91, 100, 100, 100, 111, 111, 117, 130, 130, 143, 145, "…", 1232, 1239, 1296, 1296, 1305, 1305, 1305, 1320], "ζ = 3/4*": [50, 50, 58, 58, 60, 63, 63, 63, 65, 81, 83, 83, 91, 91, 105, 110, 110, 110, 120, 120, 120, 131, "…", 1263, 1292, 1292, 1292, 1318, 1330, 1330], "ζ = 3/2": [48, 48, 49, 49, 61, 63, 71, 71, 73, 76, 77, 77, 90, 90, 100, 100, 102, 111, 111, 114, 136, 136, 138, "…", 1254, 1284, 1295, 1295, 1310, 1337, 1337]}}, "density_of_states": {"bin_width_cm-1": 100, "percent_of_modes": [16, 21, 19, 7, 0, 6, 6, 6, 0, 6, 0, 5, 4, 4]}, "mean_frequency_cm-1": 445, "mean_frequency_by_element_cm-1": {"Ba": 100, "Sn": 207, "B": 880, "O": 448}, "debye_temperature_of_the_mean_frequency_K": 854, "widest_gap_cm-1": 200, "branch_groups": [{"branches": 60, "range_cm-1": [0, 368], "kinetic_energy_percent": {"O": 55, "Ba": 35}}, {"branches": 6, "range_cm-1": [563, 573], "kinetic_energy_percent": {"O": 93}}, {"branches": 6, "range_cm-1": [602, 623], "kinetic_energy_percent": {"O": 88, "B": 11}}, {"branches": 6, "range_cm-1": [739, 757], "kinetic_energy_percent": {"B": 79, "O": 21}}, {"branches": 5, "range_cm-1": [907, 923], "kinetic_energy_percent": {"O": 98}}, {"branches": 1, "range_cm-1": [930, 931], "kinetic_energy_percent": {"O": 100}}, {"branches": 6, "range_cm-1": [1131, 1263], "kinetic_energy_percent": {"B": 71, "O": 29}}, {"branches": 6, "range_cm-1": [1284, 1345], "kinetic_energy_percent": {"B": 74, "O": 26}}], "zero_point_energy_meV_per_atom": 82.8, "vibrational_free_energy_meV_per_atom": {"50 K": 82, "100 K": 80, "200 K": 68, "298 K": 49, "600 K": -43, "1000 K": -216}, "vibrational_entropy_J_per_K_mol_atoms": {"50 K": 2.5, "100 K": 7.2, "200 K": 15.5, "298 K": 21.8, "600 K": 35.6, "1000 K": 47.2}, "isochoric_heat_capacity_J_per_K_mol_atoms": {"50 K": 4.5, "100 K": 9.4, "200 K": 14.5, "298 K": 17.4, "600 K": 21.8, "1000 K": 23.6}, "isochoric_specific_heat_at_298_K_J_per_g_K": 0.388, "mean_on_site_force_constant_N_per_m": {"Ba": 104, "Sn": 410, "B": 594, "O": 284}, "rms_displacement_along_one_axis_at_298_K_Å": {"Ba": 0.099, "Sn": 0.072, "B": 0.089, "O": 0.107}, "rms_displacement_along_one_axis_at_0_K_Å": {"Ba": 0.039, "Sn": 0.032, "B": 0.055, "O": 0.062}, "rms_displacement_by_axis_at_298_K_Å": {"Ba": {"c": 0.097, "perpendicular to c": 0.1}, "Sn": {"c": 0.068, "perpendicular to c": 0.074}, "B": {"c": 0.085, "perpendicular to c": 0.09}, "O": {"c": 0.101, "perpendicular to c": 0.11}}}, "structure": {"cell": {"a": 13.11, "c": 9.603}, "sites": [["Ba", "3a", 0, 0, 0], ["Ba", "18f", 0.0357, 0.4665, 0.3037], ["Sn", "3b", 0, 0, 0.5], ["B", "18f", 0.0571, 0.1913, 0.2518], ["O", "18f", 0.0067, 0.2537, 0.2021], ["O", "18f", 0.0315, 0.1494, 0.3907], ["O", "18f", 0.0383, 0.866, 0.1755]], "relaxed_in": "r²SCAN", "starting_structure": "a measured one from the Crystallography Open Database"}, "ground_state": {"method": "r²SCAN", "program": "dft", "energy_above_hull_meV_per_atom": 0, "magnetic_order": "none"}, "notes_on_the_results": {"notes": ["The zone's boundary is listed only where a wave doubles the cell. The softest mode there has 73% of its kinetic energy on Ba, 14% on O and 10% on Sn. Ba moves furthest."]}, "run_times": {"this_property": ["r²SCAN single point (32 atoms, 32 k-points): 28 s on 4 vCPUs (AMD EPYC).", "r²SCAN single point, 149 runs: from 9 s (32 atoms, 32 k-points) to 50 s (64 atoms, 16 k-points) on 16 vCPUs (AMD EPYC), summing to 67 min.", "r²SCAN DFPT permittivity and Born charges with their ground state (32 atoms, 3×3×3 k-mesh, further k-points of its own for the field's response): 20 s on 16 vCPUs (AMD EPYC).", "phonopy, phonon spectrum and thermal properties from given force constants (32 atoms): 7 s on 4 vCPUs (AMD EPYC).", "phonopy, phonon density of states from given force constants (32 atoms): 3 s on 4 vCPUs (AMD EPYC).", "phonopy, phonon dispersion from given force constants (32 atoms): 2 s on 4 vCPUs (AMD EPYC).", "Together these used 18 vCPU-hours."]}}